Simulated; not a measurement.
{"property": "migration barrier, by several methods", "host": "Ga2O3", "host_structure": "β-phase", "defect": "interstitial Ar", "charge": 0, "unpaired_electrons": 0, "definition": "The highest point of the lowest path that was found on which the guest can travel without end in at least one direction, counted from the defect's lowest form (a form is a relaxed local minimum), at a fixed charge and spin. As for diffusion in equilibrium, the path needn't pass through that form, though a guest that starts there has to get out of it first. The guest may take a host atom's site while that atom stays beside it (within 3.3 Å for the lowest form, unless the path has a lower one, and about 4.5 Å on the way, or 0.3 Å more in the larger cell). It leaves out the energy to form the defect, and any trapping at others. That path is r²SCAN's, for travel along [0 1 0]. Only this charge was tried. It needn't be the stable one at a given Fermi level.", "in_every_method": "The structures are r²SCAN's, in fixed supercells on the host's r²SCAN lattice, and the other methods' values are at those. A method shares the doubts of those that it builds on. There is no zero-point, thermal or spin–orbit term, and the two functionals have no added dispersion term. The values are for supercells with no spin polarisation, and a state with opposite moments on two parts of the defect can be lower.", "check_against_measurements": "The only measured barriers of interstitials in oxides were of H, Li and He in TiO₂, SnO₂ and In₂O₃. The methods agreed far better with each other than with those. The search can miss a lower form or path, which no later method would mend, and a measured barrier can include trapping or be along a harder direction.", "methods": [{"method": "r²SCAN", "program": "dft", "how": "Plane-wave PAW DFT, on the host's r²SCAN lattice, with the supercell fixed and all atoms free. Forms were relaxed from many starts and joined by climbing-image elastic bands, in r²SCAN at 420 eV, in 90 sites with one mean-value k-point. The search then went on from its low forms and hops in 240 sites with one mean-value k-point. In all it took 99 relaxations and 60 bands in r²SCAN. r²SCAN's barrier is from single points on the deciding structures, at 520 eV with 2×2×2 k-points. Those runs were made earlier, and aren't among the times below.", "known_error": "It missed 5 measured barriers in oxides by 0.42 eV on average (at worst 1.16 too low).", "barrier_eV": 0.31}, {"method": "HSE06", "program": "dft", "how": "r²SCAN's value, plus the change from r²SCAN to HSE06 in self-consistent single points, in 90 sites at 520 eV with one mean-value k-point.", "known_error": "It missed 5 measured barriers in oxides by 0.44 eV on average (at worst 1.17 too low).", "barrier_eV": 0.31}, {"method": "RPA+ on r²SCAN's orbitals", "program": "dft", "how": "r²SCAN's value, plus the change from r²SCAN to exact exchange with random-phase correlation and a local short-range correction, evaluated once on r²SCAN's orbitals. That is for the whole cell of 90 sites at 500 eV, without the cores' correlation, at the one k-point (½, ½, 0).", "known_error": "It missed 5 measured barriers in oxides by 0.47 eV on average (at worst 1.16 too low). Another k-point moved its change by up to 0.24 eV in a test with a small gap, and by 0.03 or less in four others.", "barrier_eV": 0.33, "each_run_with_its_scf": ["22.6 minutes on 32 vCPUs, with 22 GiB", "26.3 minutes on 32 vCPUs, with 22 GiB"]}, {"method": "RPA+ on HSE06's orbitals", "program": "dft", "how": "HSE06's value, plus the change from HSE06 to exact exchange with random-phase correlation and a local short-range correction, evaluated once on HSE06's orbitals. That is for the whole cell of 90 sites at 500 eV, without the cores' correlation, at the one k-point (½, ½, 0).", "known_error": "It missed 5 measured barriers in oxides by 0.47 eV on average (at worst 1.16 too low). Other k-points moved its change by up to 0.05 eV in five hops in Si and Ge.", "barrier_eV": 0.33, "each_run_with_its_scf": ["27.6 minutes on 32 vCPUs, with 32 GiB", "27.6 minutes on 32 vCPUs, with 32 GiB"]}, {"method": "CCSD(T) embedded in RPA+", "program": "dft", "how": "The value in RPA+ on HSE06's orbitals, plus the change when coupled cluster with singles, doubles and perturbative triples replaces it for a region around the defect, in the same cell and at the same k-point. It keeps about 8 to 11 virtual natural orbitals for each occupied one, with an MP2 correction for more. The rest of the crystal stays in RPA+.", "known_error": "It missed 5 measured barriers in oxides by 0.46 eV on average (at worst 1.13 too low). A larger region or more virtual orbitals moved it by up to 0.03 eV in five simple closed-shell hops.", "why_null": "It wasn't run, since a region of whole shells, with all the nearest neighbours of the atoms that change, would have over about 48 occupied orbitals, the limit that was set for these machines' memory.", "barrier_eV": null}], "structures": {"about": "r²SCAN's places in the smaller cell, in Å, of the atoms near the change, at the minimum and then at the saddle, where like atoms are paired by nearness. The saddle needn't lie beside the minimum, so the arrows needn't show a single hop, and an atom's periodic image may be nearer to the guest than the place that is shown.", "unit_cell_ang": [[12.255, 0.0, 0.0], [0.0, 3.039, 0.0], [-1.386, 0.0, 5.64]], "supercell_ang": [[0.0, -9.117, 0.0], [7.513, -4.558, -5.64], [10.869, 0.0, 5.64]], "atoms": ["Ar 0.00 0.00 0.00 → 0.02 -0.75 0.42", "O -1.49 -1.61 1.06 → -2.07 -1.62 1.06", "Ga -1.79 -1.58 -0.78 → -1.93 -1.59 -0.84", "Ga -1.62 -3.08 2.24 → -1.69 -3.10 2.23", "Ga -1.61 0.01 2.22 → -1.75 0.04 2.26", "Ga -4.44 -1.52 1.56 → -4.29 -1.58 1.56", "O 2.28 0.01 -0.19 → 2.12 0.11 -0.22", "O -3.53 -3.08 1.82 → -3.61 -3.23 1.99", "O -1.49 1.62 1.06 → -1.28 1.50 1.07", "Ga 1.98 0.01 1.69 → 1.98 0.09 1.69", "O -3.52 0.01 1.93 → -3.62 0.07 2.02", "Ga -1.79 1.59 -0.78 → -1.67 1.52 -0.73", "O -1.63 -1.45 3.59 → -1.64 -1.42 3.57", "O -0.38 -1.56 -2.05 → -0.46 -1.57 -2.04", "O -0.38 1.57 -2.05 → -0.26 1.47 -1.95", "O 0.45 0.00 2.79 → 0.50 0.06 2.89", "Ga 1.81 -1.57 -1.41 → 1.79 -1.55 -1.42", "O 1.28 -2.98 -0.19 → 1.33 -3.01 -0.22", "O -2.71 -3.10 -1.07 → -2.73 -3.18 -1.11", "O -2.70 0.01 -1.05 → -2.71 0.04 -1.07", "Ga 1.81 1.59 -1.41 → 1.73 1.60 -1.38", "O 0.34 -3.03 2.87 → 0.31 -2.97 2.80", "O -1.18 -4.55 1.05 → -1.21 -4.56 1.04", "Ga 1.69 -3.04 1.60 → 1.72 -3.02 1.58", "O -4.92 -1.52 -0.20 → -4.86 -1.54 -0.19", "O 1.70 0.01 -2.69 → 1.68 -0.08 -2.72", "O 2.76 -1.60 1.96 → 2.75 -1.55 1.92", "O 1.28 2.99 -0.19 → 1.26 3.06 -0.19"]}, "run_times": ["r²SCAN single point, in the DFT code, 2 runs (91 atoms): 10 to 11 s each on 16 vCPUs (AMD EPYC).", "HSE06 single point, in the DFT code, 2 runs (91 atoms): 44 to 53 s each on 16 vCPUs (AMD EPYC).", "RPA+ single point on r²SCAN's orbitals, in the DFT code, 2 runs (91 atoms): 1,359 to 1,577 s each on 32 vCPUs (AMD EPYC).", "RPA+ single point on HSE06's orbitals, in the DFT code, 2 runs (91 atoms): 1,657 s each on 32 vCPUs (AMD EPYC)."]}